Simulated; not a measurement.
{"formula": "Sc2CF2", "space_group": "P-3m1", "property": "point defect", "of": {"defect": "C vacancy"}, "method": {"name": "DD-RSH-CAM supercell at one k-point, with the atoms held where r²SCAN+rVV10 left them after a search in PBEsol, and corrected for its size", "program": "VASP 6.6.1, with our DFT code for the band gap and the permittivities, and pydefect 0.10.1 for the correction", "known_error": "Seven anion vacancies' levels were 0.2 eV from measured ones on average."}, "notes": ["Charges from +4 to 0 were calculated, in a supercell of 90 atoms whose images lie 9.9 Å apart. There, at one mean-value k-point, away from Γ, VASP relaxed ten defect structures with PBEsol, and then, with r²SCAN+rVV10, the best at each charge that the defect held. A relaxation stops, often at its first step in the second functional, once it is predicted to gain under 4 meV more in the first or 8 meV in the second, and that gain is counted. One that runs out of steps may have up to 50 meV left. The size correction (after Kumagai and Oba) uses a static permittivity of 10 to 31 by axis.", "VASP then ran DD-RSH-CAM on four of the defect's structures and on the perfect cell, with the atoms held. Those are the states that were stable in r²SCAN or might become so, and the hybrid hasn't tested any other charge. The valence-band top is the perfect cell's highest level, moved by r²SCAN's step from its k-point to the true top, and the gap of 2.2 eV is DD-RSH-CAM's by our DFT code. DD-RSH-CAM's share of exact exchange falls from 100% at short range to 15% at long range, which is the inverse of the crystal's electronic permittivity, and is half way between at 0.3 Å.", "The remaining notes are on the crystal's structure and ground state.", "The gap in r²SCAN+rVV10 is typically 20 to 30% too narrow, by our tests."], "caution": "Some of these results are doubtful; see the notes after them.", "structure": {"cell": {"a": 3.302, "c": 6.435}, "sites": [["Sc", "2d", "1/3", "2/3", 0.1954], ["C", "1a", 0, 0, 0], ["F", "2d", "1/3", "2/3", 0.6367]], "relaxed_in": "r²SCAN+rVV10", "starting_structure": "a calculated one from the Open Quantum Materials Database"}, "values": {"stable_charges": null, "transition_levels": null}, "ground_state": {"method": "r²SCAN+rVV10", "program": "our DFT code", "energy_above_hull_meV_per_atom": 0, "magnetic_order": "none"}, "notes_on_the_results": {"notes": ["Its levels in DD-RSH-CAM aren't settled, since at a charge of +1 and 0 a carrier has a wide orbital, which in so small a cell gains up to 0.3 eV too much by exchange with itself.", "Counting from the valence-band top, the study from r²SCAN+rVV10's energies, in HSE06's gap of 1.9 eV, has (+3/+2) at 0.04 eV; (+2/+1) at 1.78 eV; (+1/0) not settled. That puts (+3/+2) 1.81 eV and (+2/+1) 0.08 eV below HSE06's conduction-band bottom.", "These further numbers aren't settled. By DD-RSH-CAM's own states, at +3, +2, +1 and 0, (+3/+2) lies 0.20 eV above the valence-band top, (+2/+1) lies 0.35 eV below the conduction-band bottom and (+1/0) lies 0.15 eV below the conduction-band bottom. The energy of so spread an electron depends on the cell. At its one k-point, the perfect crystal's lowest empty level lies 0.40 eV above the conduction-band bottom, and the electron gains up to 0.27 eV by exchange with itself."]}, "run_times": {"this_property": ["Our DFT code, r²SCAN DFPT permittivity and Born charges with their ground state (5 atoms, 288 k-points, further k-points of its own for the field's response): 26 s on 4 vCPUs (AMD EPYC).", "Our DFT code, RPA@r²SCAN dielectric matrix at one q-point with its ground state (5 atoms, 9 k-points, 545 empty bands, 150 eV screening cutoff): 4 s on 4 vCPUs (AMD EPYC).", "Our DFT code, DD-RSH-CAM single point (5 atoms, 288 k-points): 28 s on 16 vCPUs (Intel Xeon).", "Our DFT code, DD-RSH-CAM's screened stand-in single point with band energies (5 atoms, 288 k-points, bands at 1 k-point): 14 s on 16 vCPUs (AMD EPYC).", "Our DFT code, r²SCAN single point, 2 runs (5 atoms): 3 s (726 k-points) and 4 s (196 k-points) on 4 vCPUs (AMD EPYC).", "Our DFT code, r²SCAN single point with band energies, 2 runs (5 atoms, 196 k-points): 3 s (bands at 132 k-points) and 4 s (bands at 22 k-points) on 4 vCPUs (AMD EPYC).", "Our DFT code, HSE06 single point with band energies (5 atoms, 288 k-points, bands at 1 k-point): 20 s on 16 vCPUs (Intel Xeon).", "Our DFT code, r²SCAN single point with band energies (5 atoms, 375 k-points, bands at 4 k-points): 6 s on 4 vCPUs (Intel Xeon).", "Our DFT code, r²SCAN DFPT Γ-point phonons, permittivity and Born charges with their ground state (5 atoms, 288 k-points, further k-points of its own for the field's response): 47 s on 4 vCPUs (Intel Xeon).", "pydefect, finite-size charge corrections, 13 runs: 2 to 3 s each on 4 vCPUs, summing to 32 s.", "Its runs, timed or not, include those on the perfect crystal, and the semilocal search for the defect's structures."]}}